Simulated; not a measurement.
{"title": "A matched pair for the selective deposition of Ru: Ru(tmm)(CO)₃, with pyridine as the inhibitor, on TiN(100) and on Si₃N₄", "precursor": "Ru(tmm)(CO)₃ [tricarbonyl(trimethylenemethane)ruthenium]", "inhibitor": "pyridine", "co-reactant": "H₂ [hydrogen]", "series": ["Selective deposition: each precursor, after pyridine, on two surfaces. The first is bare TiN(100), and the second is amorphous Si₃N₄ with 4.3 NH₂ and 4.3 NH per nm²", "Selective deposition: Ru(tmm)(CO)₃ [tricarbonyl(trimethylenemethane)ruthenium], after each inhibitor, on two surfaces. The first is bare TiN(100), and the second is amorphous Si₃N₄ with 4.3 NH₂ and 4.3 NH per nm²"], "method": "Plane-wave PAW DFT, on periodic slabs. Learned potentials quenched any glass and proposed the poses and paths, and r²SCAN+rVV10 refined the lowest, so it gives the structures, bond lengths and charges. The other functionals' energies are single points on those structures, with hybrids only where the slab has a gap. A lower pose or path may exist, and only a few sorts of first reaction were searched. On a layer those were up to three sorts at what is left of the surface, and one attack on the inhibitor.", "known_errors": "Such calculations failed our test of whether they predict a measured selectivity. A kinetic rule, which we fixed beforehand, turned their energies into a call of growth on one surface, on the other, or with no selectivity. It was right for 22 of 50 published cases (44%), where always saying “no selectivity” is right for 25. Of the 25 selective cases it got 6 and had 3 backwards, and it called 9 of the other 25 selective. Where all the functionals agreed it was right for 19 of 38. On 24 further cases it got 11, as does that same guess. This tests the slabs, the energies and that rule together, and says nothing of any one energy's accuracy. The simpler comparisons of rates that are given here weren't tested themselves, and neither they nor the methods' agreement should be read as a forecast of whether or where a film grows. Each surface is one small, ideal patch, which is taken to stay as it is. A rate is that of the most reactive site that was found, however scarce, so a face with few such sites can seem as reactive as one with many. Steps, grain boundaries, dirt, later reactions, the precursor's decomposition in the gas and the growth of nuclei are left out, so a ratio of first steps' rates isn't a film's selectivity. This method's transition states missed our check against measurements: r²SCAN+rVV10 put 18 of 19, mostly of small molecules on silicon and metals, lower against the gas than experiments do, and was off by 0.38 eV on average (76% of their mean size, or 3.7 decades in a rate at 250 °C), and rev-vdW-DF2 by 0.30 eV (59%). A second check judged r²SCAN+rVV10's mean errors by pass marks that we fixed beforehand. Its measurements are mostly of small molecules, and its desorptions mostly of weakly bound ones, near 200 K. The 55 free-energy barriers to desorption from metals were 22% off, mostly too high, which passes, but is no better than guessing one value for all (rev-vdW-DF2 was 30% off, mostly too low, and misses). Without Au and Ag r²SCAN+rVV10's error is 32%, which would miss. The 31 on bare oxides and graphite were 18% off, which passes (rev-vdW-DF2 was 29% off, and misses). The 20 prefactors of desorption were 1.5 decades off, mostly too high, which only just passes, but is no better than guessing one value for all. The 16 free-energy barriers to a first reaction on metals were 26% off, mostly too low, which misses (rev-vdW-DF2 was 26% off, mostly too low, and misses). The 14 free-energy barriers to a layer's decomposition on metals were 51% off, mostly too high, which misses, and is no better than guessing one value for all (rev-vdW-DF2 was 50% off, and misses). The worst was four times too high, in a perfect layer that left its fragments no free site, and 3 more layers gave no value. The 10 chances that a precursor reacts at a collision were 4.2 decades off, too high in 8, which misses, and is no better than guessing one value for all (rev-vdW-DF2 was 4.0 decades off, too high in 8, and misses). About half of those references are our estimates from the dose that saturates a face, whereas the calculation is for its best site. The 12 chances that H₂ or CH₄ reacts at a collision with a metal were 1.6 decades off, too high in 12, which passes (rev-vdW-DF2 was 1.0 decades off, too high in 10, and passes). The 43 full layers' densities were 27% off, which misses. On metals the outcome was right for 42 of 43 molecules that react on heating, and 18 of 27 that leave whole, which misses. Another 5 of its slowest cases hadn't ended. No rate was checked for a precursor of Mo, Ru or Hf, on a native oxide, or for any precursor on a layer. The Si₃N₄ slab isn't in its lowest form. The values here count from the slab as it was prepared, unless they say otherwise.", "definitions": "Energies are electronic ones, in eV, with no zero-point term. A binding energy, a top and a reaction energy count from the surface and the molecule apart, and are negative where they lie lower. A reaction's top is its highest saddle, or what stands in for one, and its products may lie higher still. Its barrier is that top above the whole molecule's bound state, as it's given. No barrier was searched between that state and the gas or a path's start, so the desorption barrier is taken as the binding's size. A reaction's values are those of the site where its path was followed, and its product may lie lower at another. A table of the fastest reaction's rates takes each method's own fastest at each temperature. But on a layer each reaction's way in from the gas was followed too, and gives the top where it's the harder step. A layer's loss counts from the intact layer, with any co-reactant apart. It's that of one of the better-held molecules, so a weaker one may go sooner, and the last ones later. A method that has no value for it is given r²SCAN+rVV10's in the fates. Those and the uptakes are a freshly dosed layer's, before any co-reactant. A star marks what is bound to the surface, and ·H a molecule or ligand that has taken up a hydrogen.", "rates": {"about": "Rates are by transition-state theory, from each named method's energies on r²SCAN+rVV10's structures, with a value for each temperature. The spread is the range of the methods' logarithms. rev-vdW-DF2 and optB88-vdW are close kin, so their agreement shows little. Gases are ideal, with their translation, rigid rotation, symmetry number and spin. Calculated vibrations are r²SCAN+rVV10's harmonic ones, of the whole molecule and of the surface's light atoms that it engages. A small imaginary one counts as real, and any under 50 cm⁻¹ is raised to that. Estimated vibrations come from a rule of ours, which turns a gas's rigid motions into soft vibrations and is fitted to calculated ones, so their prefactors are only typical ones. On 919 calculated states, most of them outside that fit, it misses the free energy's thermal part by 12% on average (about 13-fold in a rate at 280 °C), and by far more with bulky ligands, so it's shifted to match a like calculated state where there is one. For a bulky precursor that is bonded or reacting on an insulator's layer, that shift instead comes from fits of ours to how tightly its structure is held, made on about 4,000 calculated states. With each face left out in turn, they miss those states' thermal part by 5% on average (about threefold in a rate at 250 °C). They're less sure in the most crowded states, and at a top that is no saddle. On a conductor's layer the same fits are used, and are less sure, since they were made on insulators. They're corrected there by half of their mean miss on the clean face, for that precursor or else for others. Every site is taken to cover 0.2 nm², to match the calculated one, to ignore its neighbours and to trap each molecule that strikes it while it's empty. Desorption follows from that by detailed balance. “At once” marks a constant over kT/h, about 10¹³ s⁻¹, where this theory fails and no spread is given. A reaction's rate is how fast an unreacted site is converted for good, if that were its only reaction. A product can fall back until its by-product leaves, or until a further step uses it up, which is assumed to take a second. Only the time that a site spends unreacted is counted, so a rate can exceed that step's. A layer's group that leaves as a molecule counts as lost only once it's in the gas. An H atom that splits off an arriving molecule on a metal is assumed not to return. The rate includes the wait for a molecule, so it can't exceed the collisions, and methods that all reach that limit may still differ on the barrier. Tunnelling, other conformers and a weakly bound molecule's free gliding are left out, so the spread isn't the whole error. These are single steps on an ideal face, and not rates of growth.", "celsius": [150, 250, 350], "pressures_Pa": {"precursor": 10, "inhibitor": 100, "co-reactant": 100}}, "surfaces": {"TiN(100)": {"is": "bare TiN(100)", "work_function_eV": {"r²SCAN+rVV10": 2.79}}, "Si₃N₄": {"is": "amorphous Si₃N₄ with 4.3 NH₂ and 4.3 NH per nm²", "note": "This is one patch of 1.2 nm² of one glass, whose sites differ from each other and from other patches'. Its top has tetrahedra that share an edge, which may be unusually reactive.", "slab's_band_edges_from_the_vacuum_eV": {"r²SCAN+rVV10": {"highest_filled": -4.53, "lowest_empty": -0.76}, "HSE06-D3(BJ)": {"highest_filled": -5.15, "lowest_empty": -0.75}}}}, "precursor_on_the_clean_surfaces": {"TiN(100)": {"cell": "1.16 nm², 104 atoms before the gas, 3×3 k-points and 540 eV", "whole_molecule": {"held_by": "2 bonds between its C and the face's Ti and 3 bonds between its O and the face's Ti", "shortest_distances_Å": {"its C to the face's Ti": 2.13, "its O to the face's Ti": 2.13}, "its_most_stretched_bond": "C–O, by 8%", "bader_charge_of_the_bound_molecule_e": -1.15, "binding_energy_eV": {"r²SCAN+rVV10": -1.53, "rev-vdW-DF2": -1.04, "optB88-vdW": -1.26, "spread": "0.49 eV (32%)"}, "vibrations": "calculated", "desorption": {"log10_prefactor_per_second_at_250_C": 19.3, "log10_rate_constant_per_second": {"r²SCAN+rVV10": [1.7, 5.1, 7.4], "rev-vdW-DF2": [7.6, 9.9, 11.4], "optB88-vdW": [5.0, 7.8, 9.6], "spread": [5.9, 4.8, 4.0]}}}, "fastest_reaction_by_r²SCAN+rVV10_at_250_C": {"equation": "Ru(tmm)(CO)₃ → Ru(tmm)(CO)₂* + CO*", "doubts": ["Some of these results are doubtful; see the notes after them."], "sort": "scission of its Ru–CO bond", "lengths_at_its_top_Å": {"Ru–C, parting": 2.74}, "bader_charge_of_the_gas's_atoms_at_its_end_e": -1.15, "barrier_eV": {"r²SCAN+rVV10": 0.76, "rev-vdW-DF2": 0.74, "optB88-vdW": 0.69, "spread": "0.07 eV (9%)"}, "top_eV": {"r²SCAN+rVV10": -0.77, "rev-vdW-DF2": -0.3, "optB88-vdW": -0.57, "spread": "0.47 eV (61%)"}, "reaction_energy_eV": {"r²SCAN+rVV10": -1.75, "rev-vdW-DF2": -1.32, "optB88-vdW": -1.57, "spread": "0.43 eV (25%)"}, "vibrations": "calculated", "log10_prefactor_per_second_at_250_C": 13.1, "notes_on_the_results": {"doubts": ["By r²SCAN+rVV10 at 250 °C its product mostly falls back, so its rate rests on the assumed further step, and would be higher if that is quicker, as when its parts move apart on the metal or one of them desorbs.", "Its reaction energy is that of a lower form of the product, to which no way was calculated."]}}, "other_reactions": [{"equation": "Ru(tmm)(CO)₃ → RuC₇H₆O₃*, with new covalent bonds", "r²SCAN+rVV10": {"reaction_energy_eV": -1.32}, "notes_on_the_results": {"doubts": ["At 250 °C its product mostly falls back."]}}, {"equation": "Ru(tmm)(CO)₃ → C₇H₅O₃Ru* + H*, by C–H scission, with the H going to the face's N", "r²SCAN+rVV10": {"top_eV": 0.39, "reaction_energy_eV": 0.11}, "notes_on_the_results": {"doubts": ["At 250 °C its product mostly falls back."]}}]}, "Si₃N₄": {"cell": "1.16 nm², 105 atoms before the gas, 1×1 k-points and 540 eV", "whole_molecule": {"held_by": "no bond or hydrogen bond, going by distances", "shortest_distances_Å": {"its H to the face's N": 2.42}, "bader_charge_of_the_bound_molecule_e": -0.03, "binding_energy_eV": {"r²SCAN+rVV10": -0.68, "rev-vdW-DF2": -0.58, "optB88-vdW": -0.78, "HSE06-D3(BJ)": -0.76, "ωB97M-V": -0.72, "spread": "0.20 eV (29%)"}, "vibrations": "calculated", "desorption": {"log10_prefactor_per_second_at_250_C": 17.0, "log10_rate_constant_per_second": {"r²SCAN+rVV10": [10.3, 11.6, 12.4], "rev-vdW-DF2": [11.5, 12.6, "at once"], "optB88-vdW": [9.1, 10.6, 11.7], "HSE06-D3(BJ)": [9.3, 10.8, 11.8], "ωB97M-V": [9.8, 11.2, 12.1], "spread": [2.4, 2.0, null]}}}, "fastest_reaction_by_r²SCAN+rVV10_at_250_C": {"equation": "Ru(tmm)(CO)₃ → Ru(tmm)(CO)₂* + CO", "sort": "loss of its CO to the gas", "lengths_at_its_top_Å": {"Ru–C, parting": 2.59, "Ru–N, forming": 2.79}, "barrier_eV": {"r²SCAN+rVV10": 1.6, "rev-vdW-DF2": 1.56, "optB88-vdW": 1.49, "HSE06-D3(BJ)": 1.6, "ωB97M-V": 1.57, "spread": "0.11 eV (7%)"}, "top_eV": {"r²SCAN+rVV10": 0.92, "rev-vdW-DF2": 0.98, "optB88-vdW": 0.71, "HSE06-D3(BJ)": 0.84, "ωB97M-V": 0.85, "spread": "0.27 eV (29%)"}, "reaction_energy_with_the_by_product_in_the_gas_eV": {"r²SCAN+rVV10": 0.4, "rev-vdW-DF2": 0.5, "optB88-vdW": 0.27, "HSE06-D3(BJ)": 0.17, "ωB97M-V": 0.06, "spread": "0.44 eV (110%)"}, "desorption_barrier_of_the_by_product_eV": {"r²SCAN+rVV10": 0.23, "rev-vdW-DF2": 0.2, "optB88-vdW": 0.27, "HSE06-D3(BJ)": 0.23, "ωB97M-V": 0.22, "spread": "0.07 eV (30%)"}, "vibrations": "calculated", "log10_prefactor_per_second_at_250_C": 13.0}, "other_reactions": [{"equation": "N–H* + Ru(tmm)(CO)₃ → N–Ru(CO)₃(tmm·H)*", "doubts": ["Some of these results are doubtful; see the notes after them."], "r²SCAN+rVV10": {"reaction_energy_eV": -0.41}, "notes_on_the_results": {"doubts": ["At 250 °C its product mostly falls back.", "Its saddle is very loose, or another motion's.", "Its reaction energy is that of a lower form of the product, to which no way was calculated."]}}, {"equation": "Ru(tmm)(CO)₃ → RuC₇H₆O₃(NH₂)*, with what it took from the face in brackets", "r²SCAN+rVV10": {"top_eV": 0.96, "reaction_energy_eV": -0.61}}]}}, "inhibitor_on_the_clean_surfaces": {"TiN(100)": {"cell": "1.16 nm², 104 atoms before the gas, 3×3 k-points and 510 eV", "whole_molecule": {"held_by": "1 bond between its N and the face's Ti and 1 bond between its C and the face's Ti", "shortest_distances_Å": {"its N to the face's Ti": 2.06, "its C to the face's Ti": 2.26}, "its_most_stretched_bond": "C–C, by 6%", "bader_charge_of_the_bound_molecule_e": -1.06, "binding_energy_eV": {"r²SCAN+rVV10": -1.34, "rev-vdW-DF2": -0.94, "optB88-vdW": -1.07, "spread": "0.40 eV (30%)"}, "vibrations": "calculated", "desorption": {"log10_prefactor_per_second_at_250_C": 18.2, "log10_rate_constant_per_second": {"r²SCAN+rVV10": [2.6, 5.6, 7.6], "rev-vdW-DF2": [7.4, 9.5, 10.9], "optB88-vdW": [5.8, 8.2, 9.8], "spread": [4.8, 3.9, 3.3]}}}, "fastest_reaction_by_r²SCAN+rVV10_at_250_C": {"equation": "pyridine → C₅H₄N* + H*, by C–H scission, on the face's metal atoms", "doubts": ["Some of these results are doubtful; see the notes after them."], "sort": "scission of one of its C–H bonds on the face's metal atoms", "lengths_at_its_top_Å": {"C–H, parting": 1.75}, "bader_charge_of_the_gas's_atoms_at_its_end_e": -1.12, "barrier_eV": {"r²SCAN+rVV10": 1.31, "rev-vdW-DF2": 1.15, "optB88-vdW": 1.15, "spread": "0.16 eV (12%)"}, "top_eV": {"r²SCAN+rVV10": -0.03, "rev-vdW-DF2": 0.21, "optB88-vdW": 0.08, "spread": "0.24 eV"}, "reaction_energy_eV": {"r²SCAN+rVV10": -0.69, "rev-vdW-DF2": -0.35, "optB88-vdW": -0.56, "spread": "0.34 eV (49%)"}, "vibrations": "calculated", "log10_prefactor_per_second_at_250_C": 14.2, "notes_on_the_results": {"doubts": ["By r²SCAN+rVV10 at 250 °C its H could return within a second, so its rate holds only if that H is carried off."]}}, "log10_rate_of_the_fastest_reaction_per_site_per_second": {"r²SCAN+rVV10": [-0.3, 2.1, 2.1], "rev-vdW-DF2": [-0.3, 0.0, 0.2], "optB88-vdW": [1.2, 1.3, 1.3], "spread": [1.5, 2.1, 1.9]}, "other_reactions": [{"equation": "pyridine → C₅H₄N* + H*, by C–H scission, with the H going to the face's N", "r²SCAN+rVV10": {"reaction_energy_eV": -0.17}, "notes_on_the_results": {"doubts": ["At 250 °C its product mostly falls back."]}}]}, "Si₃N₄": {"cell": "1.16 nm², 105 atoms before the gas, 1×1 k-points and 510 eV", "whole_molecule": {"held_by": "1 bond between its N and the face's Si", "shortest_distances_Å": {"its N to the face's Si": 2.22}, "bader_charge_of_the_bound_molecule_e": 0.0, "binding_energy_eV": {"r²SCAN+rVV10": -0.68, "rev-vdW-DF2": -0.63, "optB88-vdW": -0.75, "HSE06-D3(BJ)": -0.72, "ωB97M-V": -0.72, "spread": "0.12 eV (18%)"}, "vibrations": "calculated", "desorption": {"log10_prefactor_per_second_at_250_C": 17.0, "log10_rate_constant_per_second": {"r²SCAN+rVV10": [10.3, 11.6, 12.4], "rev-vdW-DF2": [10.9, 12.1, 12.9], "optB88-vdW": [9.5, 10.9, 11.9], "HSE06-D3(BJ)": [9.8, 11.2, 12.1], "ωB97M-V": [9.8, 11.2, 12.1], "spread": [1.4, 1.2, 1.0]}}}, "reactions": "None was found, of the sorts that are searched."}}, "inhibitor_layers": {"TiN(100)": {"form": "a layer of C₅H₄N from pyridine, held by C–Ti and N–Ti bonds (pyridine → C₅H₄N* + ½ H₂)", "doubts": ["Some of these results are doubtful; see the notes after them."], "molecules_in_the_cell": 8, "molecules_per_nm2": 4.5, "height_Å": 5.4, "bonds_to_the_face": {"C–Ti": {"for_each_molecule": 1.0, "mean_Å": 2.22}, "N–Ti": {"for_each_molecule": 1.0, "mean_Å": 2.19}}, "share_of_the_face_hidden_from_above": 0.89, "widest_opening_from_above_Å": 1.6, "widest_opening_with_one_missing_Å": 2.1, "energy_of_adding_the_first_eV": {"r²SCAN+rVV10": -0.8, "rev-vdW-DF2": -0.61, "optB88-vdW": -0.74, "spread": "0.19 eV (24%)"}, "loss_by_H₂": {"equation": "C₅H₄N* + H₂ → pyridine + H*", "top_eV": {"r²SCAN+rVV10": 0.47, "rev-vdW-DF2": 0.5, "optB88-vdW": 0.54, "spread": "0.07 eV (15%)"}, "reaction_energy_with_the_by_product_in_the_gas_eV": {"r²SCAN+rVV10": 0.79, "rev-vdW-DF2": 0.69, "optB88-vdW": 0.88, "spread": "0.19 eV (24%)"}, "vibrations": "calculated", "log10_rate_per_molecule_per_second": {"r²SCAN+rVV10": [-2.2, -1.1, -0.3], "rev-vdW-DF2": [-2.5, -1.3, -0.6], "optB88-vdW": [-3.0, -1.7, -0.9], "spread": [0.8, 0.6, 0.6]}}, "notes_on_the_results": {"doubts": ["The program warned of the cell with 1 molecule (density in vacuum).", "The program warned of the cell with 2 molecules (density in vacuum).", "The program warned of the cell with 3 molecules (density in vacuum).", "The program warned of the cell with 4 molecules (density in vacuum).", "The program warned of the cell with 5 molecules (density in vacuum).", "The program warned of the cell with 6 molecules (density in vacuum).", "The program warned of the cell with 7 molecules (density in vacuum).", "The program warned of the cell with 8 molecules (density in vacuum).", "The program warned of the cell with 9 molecules (density in vacuum).", "The program warned of the layer with a hole (density in vacuum)."]}}, "Si₃N₄": {"no_layer": "No layer was built, since by r²SCAN+rVV10 the whole molecule leaves within a second even at 100 °C, and no reaction that was found would leave a lasting product within an hour at 1 kPa and up to 400 °C."}}, "precursor_on_a_full_layer": {"TiN(100)": {"cell": "1.78 nm², with 240 atoms in the slab and its layer, 2×2 k-points and a cutoff of 540 eV", "not_searched": ["The clean face's reaction Ru(tmm)(CO)₃ → C₇H₅O₃Ru* + H*, by C–H scission, with the H going to the face's N wasn't searched here.", "The clean face's reaction Ru(tmm)(CO)₃ → RuC₇H₆O₃*, with new covalent bonds wasn't searched here."], "whole_molecule": {"held_by": "no bond or hydrogen bond, going by distances", "shortest_distances_Å": {"its C to an inhibitor's H": 2.61}, "height_of_its_Ru_above_the_undisturbed_layer's_highest_heavy_atom_Å": 3.1, "bader_charge_of_the_bound_molecule_e": -0.01, "binding_energy_eV": {"r²SCAN+rVV10": -0.42, "rev-vdW-DF2": -0.33, "optB88-vdW": -0.54, "spread": "0.21 eV (50%)"}, "vibrations": "estimated", "desorption": {"log10_rate_constant_per_second": {"r²SCAN+rVV10": ["at once", "at once", "at once"], "rev-vdW-DF2": ["at once", "at once", "at once"], "optB88-vdW": [12.5, "at once", "at once"]}}}, "fastest_reaction_by_r²SCAN+rVV10_at_250_C": {"equation": "Ru(tmm)(CO)₃ → Ru(tmm)(CO)₂* + CO*", "doubts": ["Some of these results are doubtful; see the notes after them."], "sort": "scission of its Ru–CO bond", "lengths_at_its_top_Å": {"Ru–C, parting": 3.04}, "barrier_eV": {"r²SCAN+rVV10": 1.84, "rev-vdW-DF2": 1.8, "optB88-vdW": 1.72, "spread": "0.12 eV (7%)"}, "reaction_energy_eV": {"r²SCAN+rVV10": 1.05, "rev-vdW-DF2": 1.11, "optB88-vdW": 0.84, "spread": "0.27 eV (26%)"}, "vibrations": "estimated", "log10_prefactor_per_second_at_250_C": 13.4, "notes_on_the_results": {"doubts": ["By r²SCAN+rVV10 at 250 °C its product mostly falls back, so its rate rests on the assumed further step, and would be higher if that is quicker.", "Its saddle wasn't followed down to the reactants and the products."]}}}}, "precursor_on_a_layer_with_one_molecule_missing": {"TiN(100)": {"cell": "1.78 nm², with 230 atoms in the slab and its layer, 2×2 k-points and a cutoff of 540 eV", "not_searched": ["The clean face's reaction Ru(tmm)(CO)₃ → C₇H₅O₃Ru* + H*, by C–H scission, with the H going to the face's N wasn't searched here.", "The clean face's reaction Ru(tmm)(CO)₃ → RuC₇H₆O₃*, with new covalent bonds wasn't searched here."], "whole_molecule": {"held_by": "no bond or hydrogen bond, going by distances", "shortest_distances_Å": {"its C to an inhibitor's H": 2.68}, "height_of_its_Ru_above_the_undisturbed_layer's_highest_heavy_atom_Å": 2.9, "bader_charge_of_the_bound_molecule_e": -0.02, "binding_energy_eV": {"r²SCAN+rVV10": -0.48, "rev-vdW-DF2": -0.39, "optB88-vdW": -0.6, "spread": "0.21 eV (44%)"}, "vibrations": "estimated", "desorption": {"log10_rate_constant_per_second": {"r²SCAN+rVV10": ["at once", "at once", "at once"], "rev-vdW-DF2": ["at once", "at once", "at once"], "optB88-vdW": [11.7, 12.9, "at once"]}}}, "fastest_reaction_by_r²SCAN+rVV10_at_250_C": {"equation": "Ru(tmm)(CO)₃ → Ru(tmm)(CO)₂* + CO*", "doubts": ["Some of these results are doubtful; see the notes after them."], "sort": "scission of its Ru–CO bond", "lengths_at_its_top_Å": {"Ru–C, parting": 2.82}, "barrier_eV": {"r²SCAN+rVV10": 1.88, "rev-vdW-DF2": 1.95, "optB88-vdW": 1.81, "spread": "0.14 eV (7%)"}, "reaction_energy_eV": {"r²SCAN+rVV10": 0.31, "rev-vdW-DF2": 0.47, "optB88-vdW": 0.17, "spread": "0.30 eV (97%)"}, "vibrations": "estimated", "log10_prefactor_per_second_at_250_C": 12.4, "notes_on_the_results": {"doubts": ["By r²SCAN+rVV10 at 250 °C its product mostly falls back, so its rate rests on the assumed further step, and would be higher if that is quicker, as when its parts move apart on the metal or one of them desorbs."]}}}}, "comparison": {"about": "These are calculated steps on ideal slabs, and no forecast of whether or where a film grows, even where the methods agree. A rule that we built on such steps called 22 of 50 published cases of selective deposition rightly (44%), where always saying “no selectivity” gets 25. What follows comes from the same states as the rates above. The precursor's uptake is how often an empty site gains it for at least a second. Where the bound molecule stays that long, every collision is assumed to count, less any that a calculated saddle before that state turns back. Otherwise it's the collisions times the chance of its likeliest reaction that leaves its central atom there. It has a range where a product can fall back or carry that atom off, or where the whole molecule, if it ignored its neighbours, would fill most sites but leaves within a second, as the further step that uses that state up takes a second or no time. Where r²SCAN+rVV10 has a by-product leave within that second, its calculated exit is the further step, and gives no range. By our own criterion the inhibitor stays where a lone molecule takes the layer's form within 100 s at 100 Pa, and then can't return to the gas within a second. A form that loses an H to a metal, or an acidic one to a bare metallic nitride's N or a metal's adsorbed O (whose hop to the metal is assumed), stays instead unless it's over 0.2 eV uphill in free energy, with that H adsorbed or gone as H₂ at 0.1 Pa, and always where we lack the H's energy. The layer is then taken to be complete, unless heat removes one of its molecules, or takes one over the top of a scission on a metal (other than a β hydrogen's), within a second, which may only thin it, and the precursor then has no rate. Nor has it where a form that wouldn't last crosses such a top, or loses one of two fragments other than H, sooner than it returns to the gas. Otherwise, where no form stays the surface is taken to be clean, though a few molecules may still break there, and where only another form does, whose layer wasn't calculated, the precursor has no rate. A layer is full by our own cut-off on what a further molecule gains, and a missing molecule's site is as it was before the inhibitor came. Further bonds, cross-links and reactions of a molecule's leftover ligands are left out, and only a few sorts of loss were searched. A form that has given off a by-product is assumed not to return, though on a hydroxylated oxide it might, by taking a neighbouring OH's proton.", "the_inhibitor's_fate": {"TiN(100)": {"note": "These leave out its decomposition, which has no calculated rate.", "r²SCAN+rVV10": ["stays unless it decomposes", "stays unless it decomposes", "stays unless it decomposes"], "rev-vdW-DF2": ["stays unless it decomposes", "stays unless it decomposes", "stays but may not fill its layer"], "optB88-vdW": ["stays unless it decomposes", "stays unless it decomposes", "stays unless it decomposes"]}, "Si₃N₄": {"r²SCAN+rVV10": ["doesn't stay", "doesn't stay", "doesn't stay"], "rev-vdW-DF2": ["doesn't stay", "doesn't stay", "doesn't stay"], "optB88-vdW": ["doesn't stay", "doesn't stay", "doesn't stay"], "HSE06-D3(BJ)": ["doesn't stay", "doesn't stay", "doesn't stay"], "ωB97M-V": ["doesn't stay", "doesn't stay", "doesn't stay"]}}, "log10_of_the_precursor's_uptake_on_TiN(100)_over_that_on_Si₃N₄": {"without the inhibitor": {"r²SCAN+rVV10": ["9.8 to 14.6", "7.6 to 13.8", "4.3 to 12.1"], "rev-vdW-DF2": ["6.8 to 14.6", "3.6 to 12.0", "0.9 to 9.7"], "optB88-vdW": ["6.6 to 12.8", "3.6 to 11.2", "0.9 to 9.0"], "spread": [3.2, 4.0, 3.4]}}, "at_250_C": {"the inhibitor": "By r²SCAN+rVV10, on TiN(100) the inhibitor stays unless it decomposes, and on Si₃N₄ it doesn't stay. On TiN(100) the layer's form lasts only if the H that it loses is carried off. On TiN(100) H₂ removes a better-held molecule of the layer in about 10^1 s (C₅H₄N* + H₂ → pyridine + H*, +0.8 eV). What that leaves can differ from the calculated gap. On TiN(100) no rate is given for the layer's loss by heat.", "without the inhibitor": "By r²SCAN+rVV10, on TiN(100) the precursor is taken up by reacting (Ru(tmm)(CO)₃ → Ru(tmm)(CO)₂* + CO*), at about 10^3 s⁻¹, or at about 10^4 s⁻¹ if the product of another path (Ru(tmm)(CO)₃ → RuC₇H₆O₃*, with new covalent bonds), which can fall back, is used up at once. On Si₃N₄ the precursor is taken up by reacting (Ru(tmm)(CO)₃ → Ru(tmm)(CO)₂* + CO), at about 10^-10 s⁻¹, or at about 10^-5 s⁻¹ if the product of another path (N–H* + Ru(tmm)(CO)₃ → N–Ru(CO)₃(tmm·H)*), which can fall back, is used up at once. Its calculated uptake is at least tenfold faster on TiN(100) by all 3 methods."}}, "run_times": {"about": "Measured hours of all the calculations that this pair draws on, most of which other records share. A card is a GPU.", "programs": ["dft", "dft", "PET-MAD-S 1.6.0", "simple-dftd3 1.7"], "r²SCAN+rVV10": {"core_hours": 1022.15}, "rev-vdW-DF2": {"core_hours": 110.39}, "optB88-vdW": {"core_hours": 137.45}, "HSE06-D3(BJ)": {"core_hours": 1.82, "card_hours": 0.07}, "ωB97M-V": {"core_hours": 2.46, "card_hours": 0.12}, "searches, and other runs": {"core_hours": 482.92, "card_hours": 0.19}}}